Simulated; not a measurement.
{"formula": "ZnFeNpO6", "space_group": "P-31c", "property": "magnetic ordering temperature, exchange couplings and magnons", "method": {"name": "r²SCAN+U (U = 2.5 eV on Fe and 1 eV on Np) fit to collinear orders' energies, with a classical Monte Carlo", "program": "The DFT code and UppASD 6.0.2", "known_error": "On oxides and fluorides with a U it was mostly too low, and came within a quarter of the measured ordering temperature for 7 of 9 in our first test but only 1 of 11 in a second, where it gave 0.1 to 2 times the measured one, and it was far too high for a ferromagnetic iodide."}, "notes": ["These values belong to the calculated collinear order, which may well not be the real one, and another order would have others.", "The couplings are from the energies of collinear orders, with the relaxed crystal held. 11 runs were made, in cells of up to 36 atoms. The k-meshes have 24 to 48 points.", "The model leaves out anisotropy, which can hold a collinear order against a small gain.", "The Curie–Weiss temperature is much rougher than an ordering temperature, and can have the wrong sign where couplings compete.", "A coupling's neighbours are the number of such pairs that an atom of its first site has, on average.", "With the same couplings, quantum spins S would have mean-field and Curie–Weiss temperatures (S + 1)/S times as large as these classical ones.", "With a U the couplings and magnons may still be too strong. Classical spins order too low, which can hide that in the temperature.", "The values leave out spin–orbit coupling.", "The remaining notes are on the crystal's structure and ground state.", "In our tests on oxides, the gap in r²SCAN with a U missed measured ones by 0.5 eV on average, and was about as often too wide as too narrow.", "With spin–orbit coupling a gap in r²SCAN+U is usually too narrow, so it needn't be nearer the real one than the gap without.", "r²SCAN+U can choose the wrong magnetic order, or give one to a crystal that really has none."], "caution": "Some of these results are doubtful; see the notes after them.", "structure": {"cell": {"a": 5.164, "c": 8.954}, "sites": [["Zn", "2c", "1/3", "2/3", 0.25], ["Fe", "2b", 0, 0, 0], ["Np", "2d", "2/3", "1/3", 0.25], ["O", "12i", 0.0115, 0.3341, 0.6268]], "relaxed_in": "r²SCAN+U (U = 2.5 eV on Fe and 1 eV on Np)", "starting_structure": "a calculated one from the Alexandria database"}, "values": {"neel_temperature_K": null, "mean_field_temperature_K": null, "curie_weiss_temperature_K": -32, "model_keeps_the_order": false, "magnon_bandwidth_meV": null, "mean_spins_with_what_they_induce_μB": {"Fe": 5.0}, "chief_couplings": [{"pair": "Fe–Fe", "distance_Å": 4.48, "neighbours": 2, "spins": "opposed", "J_meV": -3.46}, {"pair": "Fe–Fe", "distance_Å": 5.16, "neighbours": 6, "spins": "67% opposed", "J_meV": -1.16}, {"pair": "Fe–Fe", "distance_Å": 6.83, "neighbours": 6, "spins": "33% opposed", "J_meV": 0.94}]}, "ground_state": {"method": "r²SCAN+U", "program": "dft", "energy_above_hull_meV_per_atom": 159, "magnetic_order": "antiferromagnetic"}, "notes_on_the_results": {"notes": ["They are fitted to E = −Σ J e·e over pairs of unit vectors, so a positive J favours parallel spins. There are 4 couplings, out to 9.0 Å, which take in those of longer bonds. Of the couplings, 1 is too small to tell from none, and taken as none. The fit has no separate term for 2 bonds within that reach, the shortest at 6.83 Å, so their couplings are either missing or taken in by others. The fit misses the energies by 0.01 meV per spin, where those energies span 9.7 meV per spin.", "All of one atom's couplings add up to: Fe +11.1 meV. In such a sum each counts as positive where it favours this order. In the model, parallel spins lie 9.7 meV per spin above this order, with the structure held.", "Cooled in UppASD, the model ends in a spiral or canted state, 1.6 meV per spin below this order. That gain is 22.7% of the cooled state's energy. In that state the Fe–Fe pairs at 5.16 Å that are parallel in this order have a mean cosine of −0.50, and the Fe–Fe pairs at 6.83 Å that are opposed in this order have a mean cosine of +0.83.", "In a classical Monte Carlo (UppASD) the cooled state orders at 36 K, against 56 K in mean field. Since that state isn't the collinear order that was calculated, neither of its temperatures is given as a value.", "The remaining notes are on the crystal's structure and ground state.", "The ground state's band edges weren't searched for again with spin–orbit coupling, so its gap with that may be too wide."]}, "run_times": {"this_property": ["r²SCAN+U single point, 9 runs (36 atoms, spin-polarised): from 13 s (24 k-points) to 31 s (48 k-points) on 16 vCPUs (AMD EPYC), summing to 3.0 min.", "r²SCAN+U single point, 2 runs (18 atoms, 48 k-points, spin-polarised): 14 s each on 4 vCPUs (AMD EPYC).", "UppASD, classical Heisenberg Monte Carlo temperature scan with the model's ground state (4 spins and 28 couplings per cell, supercells of some thousands of spins): 33 s on 16 vCPUs (AMD EPYC).", "Together these used 59 vCPU-minutes."]}}